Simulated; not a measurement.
{"formula": "BiSeI", "space_group": "Pnma", "property": "relaxed structure and ground state", "method": {"name": "BLYP", "program": "dft", "in_general": "The crystal is relaxed with density functional theory in a plane-wave PAW code, using BLYP, a GGA functional, with spin. DFT starts from a learned potential's guess (PET-MAD or PET-OMat) where that lies near the starting structure, and from the starting structure too where the guess goes far. A few collinear magnetic orders are tried wherever a moment survives, and the relaxation keeps the starting symmetry unless such an order lowers it. All this is at 0 K, for perfectly ordered crystals, without zero-point energy, spin–orbit coupling, a Hubbard U or long-range dispersion forces.", "caveats": ["Spin–orbit coupling, which is left out, may narrow or close this gap. In our tests on 266 insulators with bismuth, pooled over methods from PBE and r²SCAN to hybrids and G₀W₀, it took 0.45 eV off the gap in the median, and up to 1.7."]}, "caution": "Some of these results are doubtful; see the notes after them.", "values": {"volume_Å3_per_atom": 56.1, "density_g_per_cm3": 4.09, "formation_energy_eV_per_atom": -0.409, "band_gap_eV": 1.57, "least_direct_gap_eV": 1.62, "magnetic_order": "none"}, "structure": {"cell": {"a": 10.718, "b": 4.445, "c": 14.133}, "sites": [["Bi", "4c", 0.033, 0.25, 0.1186], ["Se", "4c", 0.343, 0.25, 0.5118], ["I", "4c", 0.1015, 0.25, 0.7486]], "relaxed_in": "BLYP", "starting_structure": "a measured one from the Crystallography Open Database", "before_relaxation": {"space_group": "Pnma", "cell": {"a": 8.697, "b": 4.221, "c": 10.574}, "sites": [["Bi", "4c", 0.1285, 0.25, 0.1275], ["Se", "4c", 0.3306, 0.25, 0.4485], ["I", "4c", 0.0149, 0.25, 0.6718]]}}, "measured": ["The calculation began from the structure of COD 2010577 (Braun and DiSalvo, Acta Crystallographica C, 2000, doi:10.1107/S0108270199016017)."], "notes_on_the_results": {"notes": ["Relaxed BiSeI: space group Pnma, 12 atoms in the primitive cell, 56.10 Å³ per atom, 4.09 g/cm³", "Neighbours: Bi has 3 Se (1 at 2.75 and 2 at 3.00 Å) and 2 I at 3.25 Å [BiSe₃I₂ square pyramid]. Se has 3 Bi (1 at 2.75 and 2 at 3.00 Å). I has 2 Bi at 3.25 Å (86° apart).", "The strongest bonds, judged by their lengths, form chains, and the shortest contact between those is Se–I at 4.23 Å.", "DFT ends in this structure from a learned potential's guess, which lay near the starting structure.", "Formation energy: −0.409 eV per atom, from rhombohedral Bi (space group R-3m), trigonal Se (space group P3_121) and solid I₂ (space group Cmce).", "Magnetism: no moments survive from a start with parallel spins.", "Band gap (BLYP): 1.57 eV, indirect, from a point near k = (0, 0.17, 0) to Γ. At their nearest, the two edges' k-points lie 0.24 Å⁻¹ apart. The least direct gap is 1.62 eV, at Γ. Spin–orbit coupling, which is left out, may narrow or close this gap. In our tests on 266 insulators with bismuth, pooled over methods from PBE and r²SCAN to hybrids and G₀W₀, it took 0.45 eV off the gap in the median, and up to 1.7. Here k is in the reciprocal axes of the conventional cell."], "on_the_method": {"caveats": ["Its layers, chains or molecules are all but unbound in this functional, so its volume probably depends on where the relaxation stopped."]}}, "run_times": {"this_calculation": ["BLYP single point (12 atoms, 30 k-points, spin-polarised): 24 s on 4 vCPUs (AMD EPYC).", "BLYP relaxation, 2 runs (12 atoms): 22 s (16 k-points, 2 steps) and 2.4 min (30 k-points, 16 steps) on 4 vCPUs (AMD EPYC).", "BLYP relaxation (12 atoms, 72 k-points, 2 steps): 7 s on 16 vCPUs (AMD EPYC).", "BLYP single point with band energies, 2 runs (12 atoms, 16 k-points): 10 s (bands at 11 k-points) and 24 s (bands at 46 k-points) on 4 vCPUs (AMD EPYC).", "Together these used 17 vCPU-minutes."]}}